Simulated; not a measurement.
{"formula": "ZrTa2Co9", "space_group": "R-3m", "property": "electric field gradients and quadrupole couplings", "method": {"name": "r²SCAN", "program": "dft", "known_error": "In our tests on 74 crystals, none a known magnet or with a U, 83 quadrupole couplings lay typically 10% from the measured ones, but small ones can be far off, and in four salts with nearly degenerate d orbitals Fe's Mössbauer splittings were mostly 1.6 to 3 times too large."}, "notes": ["The gradients are for atoms at rest. Vzz is the tensor's principal value of largest size. A coupling is the size of eQVzz/h, for the isotope's tabulated quadrupole moment Q (Stone, IAEA, INDC(NDS)-0833, 2021). A site's number counts its element's sites in the structure's order.", "Spin–orbit coupling is left out, which can move the gradients at and beside Ta. In our tests it moved some heavy elements' by next to nothing, and Bi's in Bi₂Se₃ by over half.", "The gradients are those of the magnetic state, whose order, uneven filling of the orbitals or slight distortion can give a site a gradient or an asymmetry that the structure's symmetry forbids. Where it makes a site's atoms differ, the largest is given. An NQR line leaves out the hyperfine field of that order, which would split it.", "The remaining notes are on the crystal's structure and ground state.", "r²SCAN puts the magnetic metals Cr, Fe and Co too low in energy beside many of their compounds, so one that has been made can seem unstable, most of all where that element is among its competing phases.", "r²SCAN can give a metal moments that are too large, or that the real one lacks, and can choose the wrong order."], "caution": "Some of these results are doubtful; see the notes after them.", "structure": {"cell": {"a": 4.757, "c": 23.43}, "sites": [["Zr", "3a", 0, 0, 0], ["Ta", "6c", 0, 0, 0.1429], ["Co", "3b", 0, 0, 0.5], ["Co", "6c", 0, 0, 0.3342], ["Co", "18h", 0.1651, 0.8349, 0.2488]], "relaxed_in": "r²SCAN", "starting_structure": "a calculated one from the Alexandria database"}, "values": {"sites": {"Zr": {"Vzz_1e21_V_per_m2": 6.73, "asymmetry": 0.0, "isotope": "91Zr", "quadrupole_coupling_size_MHz": 28.7, "highest_NQR_line_MHz": 8.6}, "Ta": {"Vzz_1e21_V_per_m2": 14.1, "asymmetry": 0.0, "isotope": "181Ta", "quadrupole_coupling_size_MHz": 1085, "highest_NQR_line_MHz": 232}, "Co1": {"Vzz_1e21_V_per_m2": -3.6, "asymmetry": 0.0, "Vzz_axis": "along c", "isotope": "59Co", "quadrupole_coupling_size_MHz": 36.6, "highest_NQR_line_MHz": 7.84}, "Co2": {"Vzz_1e21_V_per_m2": -2.68, "asymmetry": 0.0, "Vzz_axis": "along c", "isotope": "59Co", "quadrupole_coupling_size_MHz": 27.3, "highest_NQR_line_MHz": 5.84}, "Co3": {"Vzz_1e21_V_per_m2": -4.87, "asymmetry": 0.6, "Vzz_axis": "at 31° to its shortest bond (to Co)", "isotope": "59Co", "quadrupole_coupling_size_MHz": 49.4, "highest_NQR_line_MHz": 10.2}}}, "ground_state": {"method": "r²SCAN", "program": "dft", "energy_above_hull_meV_per_atom": 57, "magnetic_order": "ferromagnetic"}, "notes_on_the_results": {"notes": ["By Löwdin's projections, Co1's d orbitals hold 7.74 electrons, and dxy + dx²−y² − (dxz + dyz)/2 − dz² is 0.00, with z along the axis of Vzz; Co2's d orbitals hold 7.78 electrons, and dxy + dx²−y² − (dxz + dyz)/2 − dz² is +0.07, with z along the axis of Vzz; Co3's d orbitals hold 7.76 electrons, and dxy + dx²−y² − (dxz + dyz)/2 − dz² is −0.04, with z along the axis of Vzz. These counts move charge from anions to cations, so they compare only between sites with like neighbours, and to about 0.03 electron. A positive imbalance makes Vzz more positive, but uneven p orbitals, which aren't counted, often outweigh it.", "At Zr and Ta, a coarser mesh of k-points may change the gradient by up to a quarter, or by 0.04 × 10²¹ V/m² where it is small."]}, "run_times": {"this_property": ["r²SCAN single point with electric field gradients, 2 runs (12 atoms, spin-polarised): 38 s (784 k-points) and 62 s (1,323 k-points) on 16 vCPUs (AMD EPYC).", "r²SCAN single point (12 atoms, 784 k-points, spin-polarised): 51 s on 16 vCPUs (AMD EPYC).", "Together these used 40 vCPU-minutes."]}}